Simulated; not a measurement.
{"formula": "Y4CoAu3", "space_group": "P4/mmm", "property": "Mössbauer parameters", "of": {"nucleus": "197Au"}, "method": {"name": "r²SCAN", "program": "dft", "known_error": "Those of linear gold(I) were 11 to 38% too small, and those of square-planar gold(III) up to 1.9 mm/s off, most of all where the measured one is near zero. These runs use the DFT code's usual PAW data, as the ground state did."}, "notes": ["The hyperfine field rests on the calculated magnetic order, leaves out its orbital and dipolar parts, which can be as large, and isn't given as a value. It has hardly been tested at this nucleus, and may be several times off.", "Spin–orbit coupling is left out, which can move the gradients at and beside Au. In our tests it moved some heavy elements' by next to nothing, and Bi's in Bi₂Se₃ by over half.", "The gradients are those of the magnetic state, whose order, uneven filling of the orbitals or slight distortion can give a site a gradient or an asymmetry that the structure's symmetry forbids.", "The line was fitted to shifts from −1.47 to +2.45 mm/s, so one outside that range may be further off.", "The remaining notes are on the crystal's structure and ground state.", "r²SCAN puts the magnetic metals Cr, Fe and Co too low in energy beside many of their compounds, so one that has been made can seem unstable, most of all where that element is among its competing phases.", "r²SCAN can give a metal moments that are too large, or that the real one lacks, and can choose the wrong order."], "caution": "Some of these results are doubtful; see the notes after them.", "structure": {"cell": {"a": 3.541, "c": 14.195}, "sites": [["Y", "2g", 0, 0, 0.1163], ["Y", "2g", 0, 0, 0.372], ["Co", "1c", 0.5, 0.5, 0], ["Au", "1d", 0.5, 0.5, 0.5], ["Au", "2h", 0.5, 0.5, 0.2434]], "relaxed_in": "r²SCAN", "starting_structure": "a calculated one from the Alexandria database"}, "values": {"sites": {"Au1": {"isomer_shift_mm_per_s": null, "quadrupole_splitting_mm_per_s": 0.17, "Vzz_1e21_V_per_m2": 1.64, "asymmetry": 0, "Vzz_axis": "along c", "contact_hyperfine_field_T": null}, "Au2": {"isomer_shift_mm_per_s": null, "quadrupole_splitting_mm_per_s": -0.96, "Vzz_1e21_V_per_m2": -9.08, "asymmetry": 0, "Vzz_axis": "along c (towards a neighbouring Co)", "contact_hyperfine_field_T": null}}}, "ground_state": {"method": "r²SCAN", "program": "dft", "energy_above_hull_meV_per_atom": 46, "magnetic_order": "ferromagnetic"}, "notes_on_the_results": {"notes": ["The parameters are for atoms at rest. Velocities are for the γ ray of 77.3 keV. The splitting has the sign of eQVzz, for the ground level's tabulated quadrupole moment Q of +547 mb (Stone, IAEA, INDC(NDS)-0833, 2021). A site's number counts its element's sites in the structure's order.", "At Au1 the isomer shift comes out as +6.08 mm/s.", "At Au1, a coarser mesh of k-points changes the quadrupole splitting by 0.01 mm/s.", "At Au1 the calculation gives a contact hyperfine field of −7.3 T, counted as positive along the crystal's net spin moment.", "At Au2 the isomer shift comes out as +6.09 mm/s.", "At Au2 the calculation gives a contact hyperfine field of +27.9 T, counted as positive along the crystal's net spin moment.", "By Löwdin's projections in the DFT code, Au1's d orbitals hold 9.60 electrons, and dxy + dx²−y² − (dxz + dyz)/2 − dz² is 0.00, with z along the axis of Vzz; Au2's d orbitals hold 9.59 electrons, and dxy + dx²−y² − (dxz + dyz)/2 − dz² is +0.01, with z along the axis of Vzz. These counts move charge from anions to cations, so they compare only between sites with like neighbours, and to about 0.03 electron. A positive imbalance makes Vzz more positive, but uneven p orbitals, which aren't counted, often outweigh it.", "The isomer shift is against a source in Pt, from the density at the nucleus by a straight line that is fitted to the measured shifts of 12 sites. It misses those by nearly a fifth of their range, so the shift isn't given as a value."]}, "run_times": {"this_property": ["r²SCAN single point with electric field gradients (8 atoms, 2,048 k-points, spin-polarised): 47 s on 16 vCPUs (Intel Xeon).", "r²SCAN single point with electric field gradients on a coarser k-mesh as a check (8 atoms, 972 k-points, spin-polarised): 4.7 min on 4 vCPUs (Intel Xeon).", "r²SCAN single point (8 atoms, 784 k-points, spin-polarised): 44 s on 16 vCPUs (AMD EPYC).", "Together these used 43 vCPU-minutes."]}}